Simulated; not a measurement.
{"formula": "BaDy2PdO5", "space_group": "P4/mbm", "property": "phonon spectrum", "method": {"name": "harmonic phonons by finite displacements in r²SCAN", "program": "Our DFT code for the forces and phonopy 4.13 for the interpolation, with our own scripts for the force constants and sums", "known_error": "In our tests of r²SCAN on insulators without moments, the highest optical frequency at Γ, without any longitudinal shift, was typically 1.3% from the measured one (91 crystals) and the entropy at 298 K 1.2% (62), with nine in ten within about 6 and 4%, but one soft polar mode was 30% too low."}, "notes": ["The force constants are from frozen waves at 6 distinct wavevectors, on a superlattice that is at least 11 Å across.", "The LO–TO splitting is from Born charges and ε∞ found by perturbation theory in our DFT code with r²SCAN.", "The sums over the modes are given whether or not the crystal survives to each temperature, and leave out anharmonicity and thermal expansion.", "The sums also lack the part of the 4f electrons that are held in the core.", "An instability between the calculated wavevectors could be missed, as could a weak one to a uniform strain.", "The Debye temperature is that of a Debye spectrum with the same mean frequency, and can lie far from the usual one, which rests on the sound waves.", "The dispersion's lines are in the reciprocal axes of the conventional cell, and run from Γ up to the wave that doubles the primitive cell. A point with * is interpolated, which is least sure for the lowest branches, and can make a real mode imaginary. At ζ = 0 the longitudinal modes have their shift for that direction.", "Our tests of these vibrations against measurement had no crystal with a partly filled 4f shell in the core.", "The remaining notes are on the crystal's structure and ground state.", "Dy is calculated as trivalent, with its 4f electrons held in the core, so their moment and levels are left out. Its PAW file is pslibrary's, regenerated with an added f projector that was set by agreement with VASP.", "The gap in r²SCAN is usually too narrow, but the 4f levels that are left out, above all Pr's and Tb's, can really lie inside a wide gap, and make the real one narrower still."], "structure": {"cell": {"a": 6.512, "c": 5.855}, "sites": [["Ba", "2a", 0, 0, 0], ["Dy", "4h", 0.1731, 0.6731, 0.5], ["Pd", "2d", 0, 0.5, 0], ["O", "2b", 0, 0, 0.5], ["O", "8k", 0.3591, 0.8591, 0.259]], "relaxed_in": "r²SCAN", "starting_structure": "a measured one from the Crystallography Open Database"}, "values": {"has_imaginary_modes": false, "highest_frequency_cm-1": 716, "optical_frequencies_at_gamma_cm-1": [72, 89, 94, 94, 94, 102, 102, 112, 114, 114, 136, 136, 142, 145, 145, 152, 156, 162, 162, 172, 193, 193, 207, 224, 228, 228, 239, 246, 263, 263, 293, 308, 322, 322, 347, 347, 370, 372, 375, 395, 404, 442, 442, 594, 605, 620, 620, 670, 670, 705, 716], "frequencies_at_zone_boundary_cm-1": {"X": [64, 64, 67, 67, 101, 101, 102, 102, 104, 104, 114, 114, 125, 125, 127, 127, 146, 146, 148, 148, 166, 166, 190, 190, 202, 202, 204, 204, 226, 226, 254, 254, 298, 298, 343, 343, 347, 347, 371, 371, 373, 373, 419, 419, 439, 439, 599, 599, 620, 620, 685, 685, 713, 713], "Z": [70, 70, 72, 73, 73, 74, 92, 92, 107, 114, 117, 120, 120, 136, 146, 146, 151, 151, 154, 172, 174, 174, 178, 178, 187, 206, 218, 229, 237, 237, 270, 274, 274, 299, 302, 302, 304, 339, 350, 350, 394, 400, 426, 427, 444, 444, 597, 597, 653, 673, 673, 674, 702, 713], "M": [72, 72, 82, 82, 90, 90, 99, 99, 115, 115, 116, 116, 118, 118, 129, 129, 134, 134, 150, 150, 173, 173, 174, 174, 184, 184, 191, 191, 194, 194, 279, 279, 323, 323, 341, 341, 363, 363, 369, 369, 372, 372, 386, 386, 468, 468, 600, 600, 620, 620, 670, 670, 716, 716], "A": [76, 76, 91, 91, 94, 94, 100, 100, 107, 107, 109, 109, 134, 134, 161, 161, 165, 165, 167, 167, 173, 173, 190, 190, 214, 214, 219, 219, 228, 228, 232, 232, 292, 292, 315, 315, 332, 332, 377, 377, 385, 385, 393, 393, 430, 430, 598, 598, 671, 671, 680, 680, 680, 680], "R": [80, 80, 82, 82, 88, 88, 88, 88, 118, 118, 119, 119, 126, 126, 139, 139, 147, 147, 171, 171, 185, 185, 191, 191, 213, 213, 220, 220, 226, 226, 272, 272, 273, 273, 293, 293, 330, 330, 385, 385, 392, 392, 403, 403, 431, 431, 598, 598, 664, 664, 683, 683, 687, 687]}, "dispersion_cm-1": {"(ζ, 0, 0)": {"ζ = 0": [0, 0, 0, 72, 89, 94, 94, 95, 102, 102, 112, 114, 114, 136, 142, 145, 145, 152, 156, 159, 162, 162, 172, 193, 201, 207, 224, 228, 239, 246, 263, 263, 293, 299, 308, 322, 325, 347, 370, 372, 375, 395, 404, 428, 442, 448, 594, 605, 620, 620, 671, 705, 706, 716], "ζ = 1/4*": [35, 38, 61, 76, 83, 96, 97, 100, 104, 107, 109, 113, 115, 134, 135, 138, 146, 148, 153, 155, 168, 169, 181, 182, 198, 203, 215, 227, 231, 237, 250, 260, 298, 301, 317, 332, 335, 360, 368, 372, 373, 386, 405, 428, 441, 444, 596, 603, 620, 620, 675, 697, 710, 715], "ζ = 1/2": [64, 64, 67, 67, 101, 101, 102, 102, 104, 104, 114, 114, 125, 125, 127, 127, 146, 146, 148, 148, 166, 166, 190, 190, 202, 202, 204, 204, 226, 226, 254, 254, 298, 298, 343, 343, 347, 347, 371, 371, 373, 373, 419, 419, 439, 439, 599, 599, 620, 620, 685, 685, 713, 713]}, "(ζ, ζ, 0)": {"ζ = 0": [0, 0, 0, 72, 89, 94, 94, 95, 102, 102, 112, 114, 114, 136, 142, 145, 145, 152, 156, 159, 162, 162, 172, 193, 201, 207, 224, 228, 239, 246, 263, 263, 293, 299, 308, 322, 325, 347, 370, 372, 375, 395, 404, 428, 442, 448, 594, 605, 620, 620, 671, 705, 706, 716], "ζ = 1/4*": [43, 48, 78, 80, 85, 97, 99, 103, 104, 108, 115, 115, 116, 127, 131, 133, 147, 148, 149, 152, 169, 173, 179, 180, 192, 195, 200, 213, 217, 218, 254, 272, 308, 311, 324, 343, 344, 362, 372, 372, 373, 379, 386, 421, 450, 456, 597, 602, 620, 621, 671, 689, 713, 716], "ζ = 1/2": [72, 72, 82, 82, 90, 90, 99, 99, 115, 115, 116, 116, 118, 118, 129, 129, 134, 134, 150, 150, 173, 173, 174, 174, 184, 184, 191, 191, 194, 194, 279, 279, 323, 323, 341, 341, 363, 363, 369, 369, 372, 372, 386, 386, 468, 468, 600, 600, 620, 620, 670, 670, 716, 716]}, "(0, 0, ζ)": {"ζ = 0": [0, 0, 0, 72, 89, 94, 94, 102, 102, 112, 114, 114, 122, 136, 136, 142, 145, 145, 152, 156, 162, 162, 172, 193, 193, 220, 224, 228, 228, 239, 246, 263, 263, 308, 322, 322, 324, 347, 347, 372, 375, 395, 404, 421, 442, 442, 594, 620, 620, 671, 671, 705, 711, 716], "ζ = 1/4*": [40, 40, 72, 78, 81, 88, 88, 98, 98, 115, 117, 117, 124, 126, 139, 139, 149, 149, 153, 166, 170, 170, 182, 195, 195, 211, 211, 218, 221, 224, 263, 283, 283, 303, 309, 309, 314, 348, 348, 354, 388, 396, 418, 423, 443, 443, 608, 608, 616, 673, 673, 703, 703, 712], "ζ = 1/2": [70, 70, 72, 73, 73, 74, 92, 92, 107, 114, 117, 120, 120, 136, 146, 146, 151, 151, 154, 172, 174, 174, 178, 178, 187, 206, 218, 229, 237, 237, 270, 274, 274, 299, 302, 302, 304, 339, 350, 350, 394, 400, 426, 427, 444, 444, 597, 597, 653, 673, 673, 674, 702, 713]}}, "density_of_states": {"bin_width_cm-1": 40, "percent_of_modes": [0, 6, 16, 13, 11, 9, 5, 5, 6, 8, 5, 2, 0, 0, 1, 5, 4, 5]}, "mean_frequency_cm-1": 280, "mean_frequency_by_element_cm-1": {"Ba": 102, "Dy": 138, "Pd": 216, "O": 386}, "debye_temperature_of_the_mean_frequency_K": 538, "widest_gap_cm-1": 126, "branch_groups": [{"branches": 46, "range_cm-1": [0, 468], "kinetic_energy_percent": {"O": 49, "Dy": 26, "Ba": 13, "Pd": 12}}, {"branches": 8, "range_cm-1": [594, 716], "kinetic_energy_percent": {"O": 94}}], "zero_point_energy_meV_per_atom": 52.1, "vibrational_free_energy_meV_per_atom": {"50 K": 52, "100 K": 49, "200 K": 36, "298 K": 14, "600 K": -93, "1000 K": -291}, "vibrational_entropy_J_per_K_mol_atoms": {"50 K": 2.2, "100 K": 7.6, "200 K": 17.7, "298 K": 25.5, "600 K": 41.2, "1000 K": 53.5}, "isochoric_heat_capacity_J_per_K_mol_atoms": {"50 K": 4.8, "100 K": 11.2, "200 K": 17.8, "298 K": 20.8, "600 K": 23.7, "1000 K": 24.5}, "isochoric_specific_heat_at_298_K_J_per_g_K": 0.289, "mean_on_site_force_constant_N_per_m": {"Ba": 95, "Dy": 220, "Pd": 404, "O": 171}, "rms_displacement_along_one_axis_at_298_K_Å": {"Ba": 0.082, "Dy": 0.064, "Pd": 0.058, "O": 0.088}, "rms_displacement_along_one_axis_at_0_K_Å": {"Ba": 0.036, "Dy": 0.03, "Pd": 0.031, "O": 0.059}, "rms_displacement_by_axis_at_298_K_Å": {"Ba": {"c": 0.089, "perpendicular to c": 0.078}, "Dy": {"c": 0.065, "perpendicular to c": 0.064}, "Pd": {"c": 0.051, "perpendicular to c": 0.062}, "O": {"c": 0.084, "perpendicular to c": 0.091}}}, "ground_state": {"method": "r²SCAN", "program": "our DFT code", "energy_above_hull_meV_per_atom": 0, "magnetic_order_without_4f_moments": "none"}, "notes_on_the_results": {"notes": ["The optical frequencies at Γ are without the shift of the longitudinal modes, which takes none above the highest.", "The zone's boundary is listed only where a wave doubles the cell. The softest mode there has 45% of its kinetic energy on Ba and 42% on Dy, and moves the atoms mostly along c. Ba moves furthest."]}, "run_times": {"this_property": ["Our DFT code, r²SCAN single point, 13 runs (18 atoms, 64 k-points): 18 to 32 s each on 4 vCPUs (AMD EPYC), summing to 6.3 min.", "Our DFT code, r²SCAN single point, 30 runs (36 atoms, 32 k-points): 15 to 26 s each on 16 vCPUs (AMD EPYC), summing to 10 min.", "Our DFT code, r²SCAN DFPT permittivity and Born charges with their ground state (18 atoms, 54 k-points, 96-point k-mesh for the field's response in a reduced basis): 2.0 min on 16 vCPUs (AMD EPYC).", "phonopy, phonon spectrum and thermal properties from given force constants (18 atoms): 3 s on 4 vCPUs (AMD EPYC).", "phonopy, phonon density of states from given force constants (18 atoms): 2 s on 4 vCPUs (AMD EPYC).", "phonopy, phonon dispersion from given force constants (18 atoms): 2 s on 4 vCPUs (AMD EPYC).", "Together these used 3.7 vCPU-hours."]}}